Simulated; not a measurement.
{"formula": "MnF2", "space_group": "P4_2/mnm", "property": "relaxed structure and ground state", "method": {"name": "LAK", "program": "VASP 6.6.1", "in_general": "The crystal is relaxed with density functional theory in VASP, a plane-wave PAW code, using LAK, a meta-GGA functional, with spin. DFT starts from a learned potential's guess (PET-MAD or PET-OMat) where that lies near the starting structure, and from the starting structure too where the guess goes far. A few collinear magnetic orders are tried wherever a moment survives, and the relaxation keeps the starting symmetry unless such an order lowers it. All this is at 0 K, for perfectly ordered crystals, without zero-point energy, spin–orbit coupling, a Hubbard U or long-range dispersion forces. VASP gives the energies, forces and stresses, and our own optimiser moves the atoms and the cell, with the stress corrected for the finite cutoff.", "as_run": ["These runs have the setting PREC = Accurate, and the elements' have PREC = Normal."]}, "values": {"volume_Å3_per_atom": 13.15, "density_g_per_cm3": 3.91, "formation_energy_eV_per_atom": -3.116, "band_gap_eV": 2.94, "least_direct_gap_eV": 2.99, "magnetic_order": "antiferromagnetic", "net_spin_moment_μB_per_formula_unit": 0.0, "largest_atomic_spin_moment_μB": 4.24}, "structure": {"cell": {"a": 4.881, "c": 3.311}, "sites": [["Mn", "2a", 0, 0, 0], ["F", "4f", 0.3038, 0.3038, 0]], "relaxed_in": "LAK", "starting_structure": "a measured one from the Crystallography Open Database", "before_relaxation": {"space_group": "P4_2/mnm", "cell": {"a": 4.874, "c": 3.311}, "sites": [["Mn", "2a", 0, 0, 0], ["F", "4f", 0.3053, 0.3053, 0]]}}, "measured": ["Measured at an unlisted temperature: a = 4.874 Å and c = 3.311 Å (Baur and Khan, Acta Crystallographica B, 1971; COD 9007535). The relaxed volume is 0.3% larger. In the measured cell, the relaxed fractional coordinates put every atom within 0.01 Å of its measured place."], "notes_on_the_results": {"notes": ["Relaxed MnF₂: space group P4_2/mnm, 6 atoms in the primitive cell, 13.15 Å³ per atom, 3.91 g/cm³", "Neighbours: Mn has 6 F (2 at 2.10 and 4 at 2.14 Å) [MnF₆ octahedron, angles 79 to 101°]. F has 3 Mn (1 at 2.10 and 2 at 2.14 Å). The shortest Mn–Mn distance is 3.31 Å.", "Formation energy: −3.116 eV per atom, from antiferromagnetic δ-Mn (space group Im-3m, not its usual form) and F₂ molecules.", "Magnetism: antiferromagnetic, with no net moment. Spins are parallel out to 3.31 Å, and opposed in all of the Mn–Mn pairs at 3.83 Å and in none at 4.88 Å. The spins form alternating (100) layers, 2.4 Å apart. The moments within atomic spheres, whose radii are about 0.4 of each atom's shortest bond and so grow with it, are Mn ±4.24, F ±0.03 μB.", "This is the lowest state found from nine collinear starts. On the structure relaxed from parallel spins, rougher runs with fewer k-points give the states these energies in meV per Mn, by the share of Mn–Mn pairs that are opposed: this order (none at 3.33 Å, all at 3.83 Å and none at 4.88 Å), −29; half at 3.33 Å, 3/4 at 3.83 Å and none at 4.88 Å, −22; none at 3.33 Å, half at 3.83 Å and half at 4.88 Å, −14.7; none at 3.33 Å, half at 3.83 Å and all at 4.88 Å, −14.6; all at 3.33 Å, half at 3.83 Å and none at 4.88 Å, −14.1; parallel, 0. With each relaxed and with the full k-points, this state lies 29 meV per Mn below parallel spins. The list leaves out further states, from −14.0 up.", "Band gap (LAK): 2.94 eV, indirect, from a point near k = (0.3, 0.3, 0.5) to Γ. The least direct gap is 2.99 eV, at Γ. Here k is in the reciprocal axes of the conventional cell.", "These runs have the setting PREC = Accurate, and the elements' have PREC = Normal."]}, "run_times": {"this_calculation": ["VASP, LAK single point, 14 runs (spin-polarised): from 45 s (6 atoms, 54 k-points, light settings) to 14 min (24 atoms, 18 k-points, light settings) on 4 vCPUs, summing to 70 min.", "The learned potential PET-OMat, finite-difference Hessian to precondition DFT's relaxation, 2 runs (6 atoms): 7 to 10 s each on 4 vCPUs.", "VASP, LAK relaxation (6 atoms, 54 k-points, spin-polarised, 3 steps): 6.5 min on 4 vCPUs (AMD EPYC).", "VASP, LAK relaxation (6 atoms, 250 k-points, spin-polarised, 3 steps): 6.3 min on 16 vCPUs (Intel Xeon).", "VASP, LAK single point with band energies (6 atoms, 250 k-points, bands at 190 k-points, spin-polarised): 6.4 min on 16 vCPUs (Intel Xeon).", "Together these used 8.5 vCPU-hours."]}}